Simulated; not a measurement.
{"formula": "CeAu2Cl6", "space_group": "C2/c", "property": "electric field gradients and quadrupole couplings", "method": {"name": "r²SCAN+rVV10", "program": "dft", "known_error": "These runs use the DFT code's usual PAW data, as the ground state did."}, "notes": ["The gradients are for atoms at rest. Vzz is the tensor's principal value of largest size. A coupling is the size of eQVzz/h, for the isotope's tabulated quadrupole moment Q (Stone, IAEA, INDC(NDS)-0833, 2021). A site's number counts its element's sites in the structure's order.", "Spin–orbit coupling is left out, which can move the gradients at and beside Ce and Au. In our tests it moved some heavy elements' by next to nothing, and Bi's in Bi₂Se₃ by over half.", "The remaining notes are on the crystal's structure and ground state.", "r²SCAN leaves the 4f electron of trivalent Ce at the Fermi level, which can make an insulator a metal. A partly filled 4f shell has several states in r²SCAN, and a calculation can end in one that is up to 0.1 eV per atom above the lowest.", "Without a U, r²SCAN+rVV10 can turn an insulating oxide or halide with moments into a metal.", "r²SCAN+rVV10 can give a metal moments that are too large, or that the real one lacks, and can choose the wrong order."], "caution": "The crystal's structure or ground state is in some doubt; see the notes after the results.", "values": {"sites": {"Ce": {"Vzz_1e21_V_per_m2": null}, "Au": {"Vzz_1e21_V_per_m2": -29.5, "asymmetry": 0.33, "Vzz_axis": "towards a neighbouring Cl", "isotope": "197Au", "quadrupole_coupling_size_MHz": 391, "highest_NQR_line_MHz": 199}, "Cl1": {"Vzz_1e21_V_per_m2": -4.85, "asymmetry": 0.38, "isotope": "35Cl", "quadrupole_coupling_size_MHz": 9.58, "highest_NQR_line_MHz": 4.91}, "Cl2": {"Vzz_1e21_V_per_m2": 2.74, "asymmetry": 0.17, "isotope": "35Cl", "quadrupole_coupling_size_MHz": 5.42, "highest_NQR_line_MHz": 2.72}, "Cl3": {"Vzz_1e21_V_per_m2": -19.8, "asymmetry": 0.06, "isotope": "35Cl", "quadrupole_coupling_size_MHz": 39.2, "highest_NQR_line_MHz": 19.6}}}, "structure": {"cell": {"a": 12.54, "b": 12.039, "c": 6.526, "beta": 100.47}, "sites": [["Ce", "4e", 0, 0.1129, 0.25], ["Au", "8f", 0.1186, 0.4996, 0.3253], ["Cl", "8f", 0.119, 0.0635, 0.6276], ["Cl", "8f", 0.1297, 0.2375, 0.1048], ["Cl", "8f", 0.1269, 0.3648, 0.5794]], "relaxed_in": "r²SCAN+rVV10", "starting_structure": "a calculated one from the Alexandria database"}, "ground_state": {"method": "r²SCAN+rVV10", "program": "dft", "energy_above_hull_meV_per_atom": 92, "magnetic_order": "ferromagnetic", "kind_of_order_is_decided_in_this_method": false}, "notes_on_the_results": {"notes": ["In 10²¹ V/m², Vzz comes out as −10.4 (asymmetry 0.30) at Ce. That isn't given as a value, since the f shell may be partly filled, and this calculation can't be relied on for which of its orbitals are filled.", "By Löwdin's projections in the DFT code, Au's d orbitals hold 9.68 electrons, and dxy + dx²−y² − (dxz + dyz)/2 − dz² is +0.26, with z along the axis of Vzz. These counts move charge from anions to cations, so they compare only between sites with like neighbours, and to about 0.03 electron. A positive imbalance makes Vzz more positive, but uneven p orbitals, which aren't counted, often outweigh it.", "The gradient at Au is less sure than the known error says. Those of linear gold(I) were 11 to 38% too small, and those of square-planar gold(III) up to 1.9 mm/s off, most of all where the measured one is near zero.", "At Cl1, Cl2 and Cl3, a coarser mesh of k-points may change the gradient by up to a quarter, or by 0.04 × 10²¹ V/m² where it is small.", "The gradients are those of the magnetic state, whose order, uneven filling of the orbitals or slight distortion can give a site a gradient or an asymmetry that the structure's symmetry forbids. Where it makes a site's atoms differ, the largest is given. Vzz runs from −10.4 to −9.8 at Ce, from −4.85 to −4.65 at Cl1 and from +2.57 to +2.74 at Cl2. An NQR line leaves out the hyperfine field of that order, which would split it.", "The remaining notes are on the crystal's structure and ground state.", "The crystal's relaxation moved far from the starting structure.", "The magnetic order is undecided, since the lowest states are too close to rank with confidence.", "In its magnetic order, a distortion shifts atoms by up to 0.04 Å, which is averaged out in the structure that is given."]}, "run_times": {"this_property": ["r²SCAN+rVV10 single point with electric field gradients (18 atoms, 405 k-points, spin-polarised): 8.7 min on 16 vCPUs (Intel Xeon).", "r²SCAN+rVV10 single point with electric field gradients on a coarser k-mesh as a check (18 atoms, 196 k-points, spin-polarised): 4.6 min on 16 vCPUs (Intel Xeon).", "r²SCAN+rVV10 single point (18 atoms, 196 k-points, spin-polarised): 4.4 min on 16 vCPUs (AMD EPYC).", "Together these used 4.7 vCPU-hours."]}}